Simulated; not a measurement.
{"case": "Pt in place of Ti at the interface of C54-TiSi₂(311) on Si(111)", "method": "The results below are calculated by density functional theory, and not measured. Each follows the name of its functional. The learned potential PET-MAD relaxed 257 starting structures. From its lowest and undistorted sites, r²SCAN in our DFT code (PAW, 500 eV, Gaussian smearing of 0.1 eV) relaxed 19 to 0.02 eV/Å on a shifted 3×2 k-mesh, and gave the listed sites' values on 6×4. The slab has a dipole correction. Its two ends are held, at the distance that PET-MAD's relaxation or else the clean cell gave, unless r²SCAN's stress across it was over 0.3 GPa and so reset that. HSE06, also in our DFT code, ran on the whole cell at r²SCAN's structures. Its value is its difference from r²SCAN on 4×3, added to r²SCAN's. Taking that on 3×2 instead moves the energies and shifts that are given by up to 0.04 eV. For 3 of HSE06's sites our DFT code warned that a state with a gap or unpaired electrons might lie lower, which wasn't pursued. Band edges are the bulk crystal's in the same functional, placed in the cell by the potential at its atoms. For the lower density, only each region's lowest site, and any undistorted rival of a distorted one, were relaxed again by r²SCAN in a wider cell, with spin where they had it and values on 2×3. The meshes leave a change of under about 0.03 eV between the densities unresolved. A site has spin only where a moment is given. Nothing has spin–orbit coupling.", "check_against_measurements": "This method failed its check against measurements: r²SCAN missed 14 segregation and partition energies at silicides and germanides by 0.46 eV (root mean square), against 0.28 eV for guessing zero, though nearly all of those rest on one study each and about half weren't at equilibrium. Its shifts at the lowest site missed 22 measured changes in the effective barrier, mostly at unknown densities of dopant, by 0.26 eV, against 0.29 eV for guessing no change, and had the right sign for only 11 of the 15 that were 0.1 eV or more. No measurement tested the segregation energy from the semiconductor's interior, which site is lowest, the barriers themselves, or any value in HSE06 or at the lower density.", "numerical_checks": "In 24 cases at contacts, r²SCAN single points in VASP came within 0.08 eV of our DFT code's for one segregation energy each and any shift, and a finer k-mesh moved those by up to 0.04 eV. A longer search found no lower site for that energy but for a form of Se in Si that only a dense sheet can take. A slab thinner by a fifth moved four dopants' energies at one contact by up to 0.07 eV from the semiconductor's interior and 0.13 eV from the metal's.", "limits": "This is one ordered interface at 0 K, with one dopant atom in each cell. It has no steps, dislocations, vacancies, clusters or second phases, which can dominate a real sample, and nothing tests whether so much of the dopant would dissolve.", "interface": "Calculated figures here are r²SCAN's, unless another method is named. C54-TiSi₂ (space group Fddd, with a = 8.23, b = 4.78 and c = 8.52 Å before straining) is laid with its (311) face on Si(111), and its [−1 2 1] direction along the semiconductor's [1 0 −1]. The semiconductor has r²SCAN's own lattice, and the contact is strained to fit it, by +1.2% along that direction and +4.1% across it, with a shear strain of 0.7%. That leaves it under a mean tension of 6.1 GPa, which a relaxed film lacks. That stress lowers a dopant's energy inside the contact by about 0.19 eV for each 5 Å³ that it adds, and does the opposite for one that shrinks the crystal. This orientation was picked because it fits a small cell, and needn't be the one in which a real film grows. The Si ends in a plane of 6 Si. The next plane has 8 Si and 4 Ti, and the one over it 8 Si and 4 Ti. The bonds from the semiconductor to the contact, up to 1.2 times the sum of the covalent radii, are 10 Si–Ti of 2.58 to 3.19 Å and 5 Si–Si of 2.35 to 2.54 Å. The slab has 29 Å of the semiconductor under 14 Å of the contact. The contact's far face is held on the strained crystal's sites, and is bare. Hydrogen closes every bond of the semiconductor's far face. The learned potential PET-MAD searched over where each crystal ends and how the two lie, with single atoms of Ti and Si added or removed, and r²SCAN relaxed 10 of its lowest structures. The lowest of those was taken. Short anneals with that potential then found no lower arrangement of the same atoms. The search may have missed a lower structure, and kept only abrupt ones, so any mixing or further reaction of the two crystals is left out. The structure wasn't compared with a measured one.", "definitions": "The segregation energy is that of the cell with Pt on the lowest site found at the interface, less that with it on the lowest found in one side's interior, both in place of Ti. It is negative where the dopant prefers the interface, which reaches from about 3.1 Å under the boundary to 4.5 Å over it. The boundary is the height at which Si, below, meets C54-TiSi₂. The energies in sites count from that lowest site at the interface. Every cell is neutral and has one dopant, so in an interior too the dopants form a sheet. Its carriers can pass to the other side, 1 to 2 nm away, so that reference isn't a bulk crystal's at a set Fermi level. The shift is the doped cell's barrier for electrons less the clean cell's, from the electrostatic potential at the deep atoms of each side, so that it includes any band bending in the first 1 to 2 nm. The barrier for holes changes by as much the other way. A barrier lies between the Fermi level and a band edge of bulk Si, and is negative where the Fermi level is in that band. Pt was also tried in place of Si or as an interstitial, with DFT only where the potential put that near the lowest. Sites that replace different atoms are compared at the chemical potentials that the crystals Si and TiSi₂ set.", "warnings": ["In r²SCAN the fit leaves C54-TiSi₂ under a mean tension of 6.1 GPa, which can move a misfitting dopant's energy there by tenths of an eV from a relaxed film's.", "Some of these results are doubtful; see the notes after them."], "dopant_density_in_1e14_per_cm2": 1.3, "segregation_energy_eV": {"from the interior of C54-TiSi₂": {"r2SCAN": -1.57, "HSE06": -1.49}}, "electron_barrier_shift_eV": {"r2SCAN": 0.03, "HSE06": 0.03}, "lowest_site_at_the_interface": {"relaxed_in": "r2SCAN", "place": "the first atomic layer of C54-TiSi₂", "sort": "in place of Ti", "height_over_the_boundary_A": 1.2, "neighbours": "8 Si at 2.45 to 2.78 Å and 2 Ti at 3.01 to 3.12 Å", "replaces_atom": 128, "moved_off_that_site_A": 0.4}, "barriers_eV": {"r2SCAN": {"clean": {"for electrons": 0.29, "for holes": 0.49}, "doped": {"for electrons": 0.32, "for holes": 0.46}}, "HSE06": {"clean": {"for electrons": 0.42, "for holes": 0.73}, "doped": {"for electrons": 0.45, "for holes": 0.7}}}, "at_a_lower_density_in_r2SCAN": {"dopant_density_in_1e14_per_cm2": 0.43, "segregation_energy_eV": {"from the interior of C54-TiSi₂": -1.48}, "electron_barrier_shift_eV": 0.01, "neighbours_at_the_interface": "8 Si at 2.44 to 2.80 Å and 2 Ti at 3.01 to 3.08 Å"}, "over_all_sorts_of_site_in_r2SCAN": {"lowest_sort": {"at the interface": "in place of Si", "inside Si": "in place of Si", "inside C54-TiSi₂": "in place of Ti"}, "segregation_energy_eV": {"from the interior of Si": -3.01, "from the interior of C54-TiSi₂": -2.54}, "electron_barrier_shift_eV": 0.23}, "sites": [{"relaxed_in": "r2SCAN", "place": "the interior of Si", "sort": "in place of Si", "height_over_the_boundary_A": -13.7, "neighbours": "4 Si at 2.33 to 2.35 Å", "replaces_atom": 80, "moment_muB": {"r2SCAN": 0.4}, "counts_as_the_interface": false, "energy_eV": {"r2SCAN": 2.03}}, {"relaxed_in": "r2SCAN", "place": "the first atomic layer of Si", "sort": "in place of Si", "height_over_the_boundary_A": -0.6, "neighbours": "6 Si at 2.39 to 2.57 Å and 2 Ti at 3.03 to 3.06 Å", "replaces_atom": 110, "counts_as_the_interface": true, "energy_eV": {"r2SCAN": -0.97, "HSE06": -0.85}, "electron_barrier_shift_eV": {"r2SCAN": 0.23, "HSE06": 0.29}}, {"relaxed_in": "r2SCAN", "place": "the first atomic layer of C54-TiSi₂", "sort": "in place of Ti", "height_over_the_boundary_A": 1.2, "neighbours": "8 Si at 2.45 to 2.78 Å and 2 Ti at 3.01 to 3.12 Å", "replaces_atom": 128, "moved_off_that_site_A": 0.4, "counts_as_the_interface": true, "energy_eV": {"r2SCAN": 0.0, "HSE06": 0.0}, "electron_barrier_shift_eV": {"r2SCAN": 0.03, "HSE06": 0.03}}, {"relaxed_in": "r2SCAN", "place": "the first atomic layer of C54-TiSi₂", "sort": "in place of Ti", "height_over_the_boundary_A": 1.3, "neighbours": "8 Si at 2.54 to 2.76 Å and 2 Ti at 2.82 to 3.17 Å", "replaces_atom": 146, "moved_off_that_site_A": 0.6, "counts_as_the_interface": true, "energy_eV": {"r2SCAN": 0.73}, "electron_barrier_shift_eV": {"r2SCAN": 0.16}}, {"relaxed_in": "r2SCAN", "place": "the first atomic layer of C54-TiSi₂", "sort": "in place of Ti", "height_over_the_boundary_A": 1.7, "neighbours": "8 Si at 2.47 to 2.91 Å and 3 Ti at 3.11 to 3.28 Å", "replaces_atom": 145, "counts_as_the_interface": true, "energy_eV": {"r2SCAN": 0.82}, "electron_barrier_shift_eV": {"r2SCAN": -0.09}}, {"relaxed_in": "r2SCAN", "place": "the first atomic layer of C54-TiSi₂", "sort": "in place of Ti", "height_over_the_boundary_A": 1.8, "neighbours": "8 Si at 2.47 to 2.92 Å and 3 Ti at 3.06 to 3.45 Å", "replaces_atom": 127, "moved_off_that_site_A": 0.5, "counts_as_the_interface": true, "energy_eV": {"r2SCAN": 0.83}, "electron_barrier_shift_eV": {"r2SCAN": 0.0}}, {"relaxed_in": "r2SCAN", "place": "the interior of C54-TiSi₂", "sort": "in place of Ti", "height_over_the_boundary_A": 9.8, "neighbours": "10 Si at 2.58 to 3.04 Å and 4 Ti at 3.17 to 3.37 Å", "replaces_atom": 170, "counts_as_the_interface": false, "energy_eV": {"r2SCAN": 1.57, "HSE06": 1.49}}, {"relaxed_in": "r2SCAN", "place": "the interior of C54-TiSi₂", "sort": "in place of Ti", "height_over_the_boundary_A": 10.4, "neighbours": "10 Si at 2.59 to 3.10 Å and 4 Ti at 3.12 to 3.48 Å", "replaces_atom": 193, "counts_as_the_interface": false, "energy_eV": {"r2SCAN": 1.63}}], "change_in_an_electrons_potential_energy": {"about": "In r²SCAN, with the dopant on that lowest site: the median over the other atoms in slices of 4 Å, against the deep atoms of Si.", "height_over_the_boundary_A": [-30, -27, -23, -18, -14, -10, -6, -1, 2, 6, 9, 14], "eV": [0.0, 0.0, 0.0, 0.0, 0.0, 0.0, -0.01, -0.08, -0.1, -0.04, -0.03, -0.03]}, "structures": {"about": "Cartesian positions in Å, both relaxed in r²SCAN. The doped one has the lowest site at the interface, and began from PET-MAD's relaxed structure. Atoms count from 1.", "cell": [[-7.6993, 0.0, 0.0], [1.9248, -10.0016, 0.0], [0.0, 0.0, 59.6042]], "boundary_z": 38.16, "held_atoms": [1, 2, 8, 9, 15, 16, 22, 23, 29, 30, 36, 37, 43, 44, 45, 46, 47, 48, 181, 182, 183, 184, 185, 186, 205, 206, 207, 208, 209, 210], "clean": ["Si -0.005 -6.665 7.995", "Si -5.780 -5.554 8.754", "Si -5.777 -5.553 11.109", "Si -3.852 -4.442 11.896", "Si -3.850 -4.442 14.253", "Si -1.925 -3.331 15.039", "Si -1.923 -3.331 17.396", "Si -1.930 -3.331 7.995", "Si -0.005 -2.219 8.755", "Si -0.002 -2.219 11.110", "Si -5.777 -1.108 11.897", "Si -5.774 -1.108 14.254", "Si -1.925 -9.999 15.041", "Si -1.922 -9.998 17.399", "Si -3.855 -6.665 7.995", "Si -1.930 -5.553 8.755", "Si -1.927 -5.553 11.110", "Si -0.002 -4.443 11.897", "Si 0.000 -4.442 14.254", "Si -5.774 -3.331 15.040", "Si -5.772 -3.331 17.397", "Si -5.780 -3.331 7.995", "Si -3.855 -2.220 8.755", "Si -3.852 -2.219 11.110", "Si -1.927 -1.108 11.897", "Si -1.925 -1.108 14.254", "Si 1.925 -9.999 15.040", "Si 1.927 -9.998 17.398", "Si 1.920 -9.999 7.996", "Si -3.855 -8.887 8.755", "Si -3.852 -8.887 11.110", "Si -1.927 -7.776 11.897", "Si -1.925 -7.776 14.254", "Si 0.000 -6.665 15.041", "Si 0.003 -6.665 17.399", "Si -1.930 -9.999 7.996", "Si -0.005 -8.887 8.755", "Si -0.002 -8.887 11.110", "Si -5.777 -7.776 11.897", "Si -5.775 -7.776 14.254", "Si -3.849 -6.665 15.040", "Si -3.847 -6.664 17.398", "H -0.006 -6.665 6.500", "H -1.930 -3.330 6.500", "H -3.855 -6.665 6.500", "H -5.780 -3.330 6.500", "H 1.920 -9.999 6.501", "H -1.930 -9.998 6.501", "Si 0.002 -2.221 18.182", "Si 0.005 -2.221 20.539", "Si -5.770 -1.110 21.323", "Si -5.767 -1.110 23.679", "Si -1.918 -10.000 24.461", "Si -3.841 0.002 26.814", "Si 0.009 -8.898 27.601", "Si 0.013 -8.905 29.954", "Si -5.770 -7.782 30.723", "Si 0.003 -8.887 18.186", "Si 0.005 -8.887 20.544", "Si -5.769 -7.776 21.330", "Si -5.766 -7.776 23.689", "Si -3.843 -6.662 24.479", "Si -3.843 -6.660 26.840", "Si -1.912 -5.556 27.627", "Si -1.909 -5.555 29.989", "Si 0.002 -4.428 30.797", "Si -3.847 -2.221 18.183", "Si -3.844 -2.221 20.540", "Si -1.919 -1.110 21.326", "Si -1.917 -1.111 23.683", "Si 0.009 0.000 24.467", "Si -7.688 -0.001 26.822", "Si -3.839 -8.890 27.604", "Si -3.837 -8.890 29.958", "Si -1.905 -7.797 30.741", "Si -3.847 -8.887 18.184", "Si -3.845 -8.887 20.542", "Si -1.921 -7.775 21.329", "Si -1.920 -7.774 23.686", "Si 0.007 -6.666 24.473", "Si 0.008 -6.667 26.831", "Si -5.773 -5.549 27.622", "Si -5.778 -5.544 29.981", "Si -3.842 -4.434 30.739", "Si -5.771 -5.554 18.186", "Si -5.769 -5.553 20.544", "Si -3.844 -4.442 21.332", "Si -3.841 -4.440 23.691", "Si -1.914 -3.332 24.478", "Si -1.910 -3.331 26.839", "Si 0.013 -2.216 27.630", "Si 0.019 -2.213 29.995", "Si -5.746 -1.100 30.770", "Si -1.922 -5.553 18.185", "Si -1.920 -5.552 20.543", "Si 0.005 -4.442 21.329", "Si 0.008 -4.442 23.688", "Si -5.767 -3.329 24.475", "Si -5.765 -3.327 26.835", "Si -3.836 -2.214 27.612", "Si -3.829 -2.212 29.968", "Si -1.910 -1.112 30.788", "Si -5.774 -7.790 33.065", "Si -3.840 -6.678 33.782", "Si -3.822 -6.613 36.098", "Si -1.895 -5.645 37.032", "Si -0.009 -4.413 33.170", "Si -5.750 -3.319 33.932", "Si -5.720 -3.273 36.301", "Si -3.899 -2.225 37.466", "Si -1.898 -7.793 33.095", "Si 0.013 -6.664 33.854", "Si 0.045 -6.677 36.198", "Si -5.753 -5.545 36.970", "Si -3.858 -4.438 33.085", "Si -1.975 -3.354 33.979", "Si -1.959 -3.311 36.371", "Si 0.027 -2.187 37.013", "Si -5.744 -1.105 33.135", "Si -3.814 -0.003 33.952", "Si -3.743 -0.004 36.336", "Si 0.174 -8.879 37.071", "Si -1.901 -1.131 33.165", "Si -5.744 -9.991 33.901", "Si -5.620 -9.974 36.257", "Si -3.748 -8.755 37.034", "Ti -0.585 -0.309 39.518", "Ti -2.727 -4.400 39.128", "Si -2.671 -1.862 39.653", "Si -5.151 -3.692 39.618", "Si -0.505 -2.902 39.192", "Si -5.870 -1.144 39.292", "Ti -2.636 -8.344 41.699", "Ti -6.647 -2.582 41.297", "Si -4.844 -9.995 41.819", "Si -1.324 -1.669 41.788", "Si -4.409 -0.908 41.263", "Si -0.223 -9.242 41.332", "Ti 1.183 -6.410 44.045", "Ti -2.875 -0.623 43.548", "Si -1.046 -8.055 44.082", "Si -3.338 -9.756 44.017", "Si 1.277 -8.969 43.523", "Si -4.125 -7.315 43.566", "Ti 0.369 -5.284 39.558", "Ti -1.804 -9.588 38.938", "Si -1.866 -6.865 39.484", "Si -4.200 -8.688 39.406", "Si 0.282 -7.881 39.244", "Si -4.886 -6.035 39.141", "Ti -3.541 -3.333 41.757", "Ti -5.676 -7.571 41.178", "Si -5.774 -5.000 41.865", "Si -0.390 -6.683 41.729", "Si -3.433 -5.894 41.279", "Si -1.154 -4.240 41.383", "Ti 0.225 -1.395 44.049", "Ti -1.895 -5.629 43.549", "Si -2.006 -3.050 44.100", "Si -4.299 -4.763 44.017", "Si 0.313 -3.971 43.532", "Si -5.082 -2.299 43.587", "Ti -2.744 -4.474 46.310", "Ti -4.871 -8.693 45.804", "Si -4.969 -6.126 46.361", "Si 0.439 -7.808 46.278", "Si -2.665 -7.044 45.759", "Si -0.352 -5.357 45.844", "Ti -6.671 -2.546 48.572", "Ti -1.094 -6.762 48.063", "Si -1.200 -4.192 48.609", "Si -3.480 -5.863 48.547", "Si -6.568 -5.115 48.041", "Si -4.277 -3.416 48.095", "Ti -2.899 -0.589 50.856", "Ti -5.016 -4.821 50.359", "Si -5.063 -2.253 50.893", "Si 0.284 -3.974 50.809", "Si -2.791 -3.169 50.309", "Si -0.483 -1.494 50.405", "Ti -4.902 -8.685 53.062", "Ti -1.255 -2.908 52.556", "Si -1.350 -0.335 53.104", "Si -3.643 -2.025 53.033", "Si -6.732 -1.256 52.513", "Si -2.514 -9.568 52.584", "Ti -1.781 -9.472 46.307", "Ti -5.828 -3.692 45.814", "Si -5.926 -1.121 46.362", "Si -0.515 -2.813 46.288", "Si -3.613 -2.041 45.768", "Si -1.316 -0.356 45.839", "Ti -5.710 -7.545 48.574", "Ti -2.056 -1.761 48.064", "Si -0.240 -9.191 48.608", "Si -4.445 -0.860 48.547", "Si -7.531 -0.113 48.039", "Si -3.319 -8.417 48.092", "Ti -1.937 -5.592 50.855", "Ti -4.053 -9.821 50.362", "Si -4.098 -7.254 50.894", "Si 1.243 -8.979 50.807", "Si -1.828 -8.170 50.308", "Si 0.481 -6.492 50.409", "Ti -5.864 -3.684 53.062", "Ti -0.293 -7.909 52.556", "Si -0.388 -5.336 53.104", "Si -2.681 -7.026 53.033", "Si -5.769 -6.257 52.513", "Si -3.476 -4.567 52.584"], "doped": ["Si -0.005 -6.665 7.938", "Si -5.780 -5.554 8.697", "Si -5.768 -5.528 11.051", "Si -3.842 -4.414 11.837", "Si -3.832 -4.394 14.193", "Si -1.906 -3.280 14.978", "Si -1.896 -3.259 17.334", "Si -1.930 -3.331 7.939", "Si -0.005 -2.219 8.698", "Si 0.007 -2.194 11.052", "Si -5.766 -1.080 11.838", "Si -5.757 -1.060 14.194", "Si -1.906 -9.948 14.979", "Si -1.896 -9.927 17.336", "Si -3.855 -6.665 7.938", "Si -1.930 -5.553 8.698", "Si -1.918 -5.528 11.052", "Si 0.008 -4.414 11.837", "Si 0.018 -4.394 14.193", "Si -5.755 -3.280 14.979", "Si -5.746 -3.259 17.335", "Si -5.780 -3.331 7.938", "Si -3.855 -2.220 8.698", "Si -3.843 -2.194 11.052", "Si -1.917 -1.080 11.837", "Si -1.907 -1.060 14.193", "Si 1.944 -9.947 14.978", "Si 1.953 -9.927 17.335", "Si 1.920 -9.999 7.939", "Si -3.855 -8.887 8.698", "Si -3.843 -8.862 11.052", "Si -1.917 -7.748 11.838", "Si -1.907 -7.728 14.194", "Si 0.019 -6.614 14.979", "Si 0.029 -6.593 17.336", "Si -1.930 -9.999 7.939", "Si -0.005 -8.887 8.698", "Si 0.007 -8.862 11.052", "Si -5.766 -7.748 11.838", "Si -5.757 -7.727 14.193", "Si -3.831 -6.614 14.979", "Si -3.821 -6.593 17.335", "H -0.006 -6.665 6.443", "H -1.930 -3.330 6.444", "H -3.855 -6.665 6.443", "H -5.780 -3.330 6.443", "H 1.920 -9.999 6.444", "H -1.930 -9.998 6.444", "Si 0.030 -2.145 18.119", "Si 0.039 -2.124 20.475", "Si -5.733 -1.012 21.259", "Si -5.724 -0.992 23.615", "Si -1.876 -9.877 24.401", "Si -3.794 0.146 26.756", "Si 0.063 -8.744 27.526", "Si 0.072 -8.722 29.874", "Si -5.720 -7.611 30.692", "Si 0.030 -8.813 18.122", "Si 0.040 -8.792 20.479", "Si -5.733 -7.678 21.264", "Si -5.723 -7.657 23.621", "Si -3.796 -6.544 24.410", "Si -3.786 -6.524 26.769", "Si -1.858 -5.409 27.556", "Si -1.846 -5.386 29.916", "Si 0.083 -4.271 30.708", "Si -3.819 -2.146 18.120", "Si -3.809 -2.125 20.477", "Si -1.884 -1.011 21.263", "Si -1.875 -0.990 23.620", "Si 0.053 0.122 24.401", "Si -7.636 0.142 26.756", "Si -3.792 -8.745 27.553", "Si -3.787 -8.725 29.914", "Si -1.847 -7.621 30.671", "Si -3.820 -8.813 18.120", "Si -3.810 -8.792 20.476", "Si -1.884 -7.678 21.261", "Si -1.875 -7.657 23.617", "Si 0.051 -6.542 24.400", "Si 0.060 -6.521 26.754", "Si -5.714 -5.411 27.545", "Si -5.707 -5.391 29.900", "Si -3.783 -4.272 30.672", "Si -5.744 -5.479 18.121", "Si -5.734 -5.458 20.478", "Si -3.808 -4.345 21.265", "Si -3.798 -4.324 23.623", "Si -1.871 -3.210 24.408", "Si -1.860 -3.189 26.767", "Si 0.066 -2.074 27.554", "Si 0.077 -2.053 29.915", "Si -5.692 -0.944 30.704", "Si -1.895 -5.479 18.120", "Si -1.885 -5.458 20.477", "Si 0.041 -4.344 21.261", "Si 0.051 -4.322 23.617", "Si -5.723 -3.210 24.405", "Si -5.713 -3.189 26.763", "Si -3.786 -2.072 27.542", "Si -3.775 -2.051 29.896", "Si -1.852 -0.928 30.677", "Si -5.727 -7.590 33.052", "Si -3.771 -6.487 33.747", "Si -3.768 -6.462 36.071", "Si -1.984 -5.241 37.004", "Si 0.099 -4.237 33.072", "Si -5.661 -3.148 33.900", "Si -5.610 -3.142 36.295", "Si -3.713 -1.983 37.184", "Si -1.838 -7.594 33.023", "Si 0.047 -6.456 33.854", "Si -0.031 -6.433 36.229", "Si -5.715 -5.439 36.926", "Si -3.773 -4.251 33.020", "Si -1.852 -3.124 33.783", "Si -1.851 -3.065 36.111", "Si 0.113 -2.055 36.997", "Si -5.686 -0.938 33.070", "Si -3.760 0.193 33.836", "Si -3.743 0.198 36.206", "Si 0.161 -8.697 36.947", "Si -1.833 -0.907 33.034", "Si -5.679 -9.814 33.841", "Si -5.608 -9.817 36.206", "Si -3.722 -8.615 37.010", "Ti -0.598 -0.435 39.496", "Pt -2.645 -4.772 39.311", "Si -2.748 -2.028 39.527", "Si -5.061 -3.769 39.671", "Si -0.502 -3.008 39.126", "Si -5.879 -1.227 39.211", "Ti -2.651 -8.399 41.713", "Ti -6.652 -2.652 41.262", "Si -4.840 -10.061 41.795", "Si -1.360 -1.735 41.725", "Si -4.403 -0.972 41.183", "Si -0.230 -9.307 41.285", "Ti 1.184 -6.463 44.051", "Ti -2.883 -0.676 43.515", "Si -1.044 -8.106 44.098", "Si -3.347 -9.800 44.013", "Si 1.269 -9.021 43.493", "Si -4.125 -7.379 43.608", "Ti 0.411 -5.345 39.586", "Ti -1.805 -9.638 38.896", "Si -1.803 -7.040 39.669", "Si -4.206 -8.762 39.393", "Si 0.332 -7.943 39.170", "Si -4.878 -6.112 39.083", "Ti -3.536 -3.367 41.817", "Ti -5.678 -7.620 41.168", "Si -5.776 -5.055 41.866", "Si -0.397 -6.749 41.741", "Si -3.469 -5.970 41.449", "Si -1.117 -4.292 41.454", "Ti 0.207 -1.438 44.027", "Ti -1.892 -5.666 43.575", "Si -2.021 -3.085 44.110", "Si -4.298 -4.788 44.039", "Si 0.326 -4.012 43.559", "Si -5.099 -2.335 43.580", "Ti -2.744 -4.507 46.317", "Ti -4.878 -8.730 45.801", "Si -4.972 -6.160 46.377", "Si 0.430 -7.845 46.278", "Si -2.667 -7.081 45.760", "Si -0.348 -5.390 45.850", "Ti -6.673 -2.568 48.570", "Ti -1.097 -6.787 48.067", "Si -1.202 -4.214 48.616", "Si -3.483 -5.885 48.552", "Si -6.570 -5.139 48.048", "Si -4.275 -3.438 48.096", "Ti -2.900 -0.603 50.858", "Ti -5.017 -4.832 50.360", "Si -5.063 -2.262 50.897", "Si 0.280 -3.987 50.808", "Si -2.794 -3.182 50.310", "Si -0.481 -1.507 50.407", "Ti -4.902 -8.685 53.062", "Ti -1.255 -2.908 52.556", "Si -1.350 -0.335 53.104", "Si -3.643 -2.025 53.033", "Si -6.732 -1.256 52.513", "Si -2.514 -9.568 52.584", "Ti -1.786 -9.511 46.308", "Ti -5.837 -3.729 45.818", "Si -5.934 -1.153 46.358", "Si -0.517 -2.845 46.290", "Si -3.618 -2.076 45.768", "Si -1.319 -0.393 45.830", "Ti -5.713 -7.570 48.573", "Ti -2.060 -1.784 48.062", "Si -0.243 -9.217 48.613", "Si -4.449 -0.883 48.546", "Si -7.540 -0.138 48.030", "Si -3.319 -8.442 48.094", "Ti -1.938 -5.604 50.855", "Ti -4.055 -9.834 50.359", "Si -4.102 -7.268 50.897", "Si 1.238 -8.990 50.807", "Si -1.831 -8.186 50.312", "Si 0.480 -6.505 50.409", "Ti -5.864 -3.684 53.062", "Ti -0.293 -7.909 52.556", "Si -0.388 -5.336 53.104", "Si -2.681 -7.026 53.033", "Si -5.769 -6.257 52.513", "Si -3.476 -4.567 52.584"]}, "notes_on_the_results": {"warnings": ["At the interface r²SCAN puts Pt 0.97 eV lower in place of Si, so the main values aren't those of its lowest site."]}, "run_times": ["r²SCAN relaxation in our DFT code, 22 runs (210 to 211 atoms): 180 to 563 s each on 16 vCPUs (AMD EPYC).", "search of the dopant's sites with the learned potential PET-MAD (210 atoms): 663 s on 16 vCPUs (Intel Xeon).", "r²SCAN single point in our DFT code, 19 runs (2 to 210 atoms): 3 to 632 s each on 16 vCPUs (AMD EPYC).", "run in our DFT code that needed a larger machine (210 atoms): 587 s on 16 vCPUs (AMD EPYC).", "r²SCAN relaxation in our DFT code (210 atoms): 406 s on 32 vCPUs (AMD EPYC).", "run in our DFT code that needed a larger machine (210 atoms): 1,109 s on 32 vCPUs (AMD EPYC).", "r²SCAN single point in our DFT code, 5 runs (210 to 630 atoms): 330 to 1,928 s each on 60 vCPUs (AMD EPYC, Intel Xeon).", "HSE06 single point in our DFT code, 4 runs (210 atoms): 439 to 676 s each on 60 vCPUs (Intel Xeon).", "HSE06 single point in our DFT code, 4 runs (210 atoms): 208 to 353 s each on 32 vCPUs (AMD EPYC).", "HSE06 single point in our DFT code (2 atoms): 7 s on 16 vCPUs (AMD EPYC).", "HSE06 single point in our DFT code (6 atoms): 85 s on 16 vCPUs (AMD EPYC).", "r²SCAN relaxation in our DFT code, 4 runs (630 atoms): 699 to 1,731 s each on 60 vCPUs (Intel Xeon).", "run in our DFT code that needed a larger machine (630 atoms): 788 s on 60 vCPUs (Intel Xeon).", "r²SCAN band edges of a bulk crystal in our DFT code, 2 runs (2 atoms): 5 s each on 16 vCPUs (AMD EPYC).", "HSE06 band edges of a bulk crystal in our DFT code (2 atoms): 7 s on 16 vCPUs (AMD EPYC)."]}